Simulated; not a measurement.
{"fragment": "CH3NH", "formula": "CH4N", "face": "Pt(111)", "about": "Part of a network of reactions for the thermal atomic layer deposition of Pt on itself. The slab was cut from the crystal at rev-vdW-DF2's lattice (a = 3.954 Å), and is 6.8 Å thick, with its lowest 50% of atoms held. In rev-vdW-DF2's tests of this slab with Cl, CO and an adatom, a finer k-mesh than the energies' moved an energy of adsorption by up to 0.02 eV (1.5%), a wider cell (where the site was the same) by 0.03 eV (1.7%), and more held layers by 0.04 eV (2.7%), where the percentages are of those energies' mean size.", "method": "Plane-wave PAW DFT. rev-vdW-DF2 made the structures and vibrations, from starts that learned potentials proposed, and r²SCAN+rVV10, optB88-vdW and RPBE are single points on those structures. optB88-vdW is close kin to rev-vdW-DF2, so their agreement shows little, and RPBE has no dispersion, so it binds large fragments too weakly. A star marks what is adsorbed. Each fragment is alone in its cell on a clean face, where a film that grows is crowded and rough. Energies are electronic, with no zero-point energy unless they say so. The slab is Pt76, with its lowest 38 atoms held, in a cell of 1.29 nm² by 22.5 Å, with a dipole correction. Its k-mesh is 2×2 shifted for structures and 3×3 shifted for energies, which are extrapolated from a Gaussian smearing of 0.2 eV. Each energy had a search for lower electronic states. rev-vdW-DF2's also tested for a magnet, and the other methods have spin only where it found one. Free molecules and solids were relaxed in rev-vdW-DF2 too, in cells and meshes of their own, and each method has one cutoff for them and the slab. Atoms count as bonded within 1.22 times the sum of their covalent radii plus 0.1 Å, and hollows of different stacking aren't told apart. Wavenumbers are with the slab held still, so by the reduced mass the stretch of a bond to one of its atoms is too low, by up to about half where that atom is much the lighter.", "search": "The learned potential PET-MAD relaxed 40 starts, which were made by docking it at random sites. It then tried 16 changes to the lowest. Another learned potential relaxed 96 more starts. DFT relaxed 2 of the proposed structures.", "known_errors": ["Against 9 binding energies of H, O and small molecules on Ru, Rh and Ir, derived from measurements, the mean absolute error was 0.33 eV (29% of the mean size) in rev-vdW-DF2, 0.49 (43%) in r²SCAN+rVV10, 0.33 (29%) in optB88-vdW and 0.29 (25%) in RPBE. In rev-vdW-DF2, all of them were too strong. RPBE's error is mostly that of NH₃ and two alkanes, which it binds too weakly or not at all. In rev-vdW-DF2, 7 differences between them of over 0.2 eV (0.61 on average) were 25% off, and 100% had the right sign. So rev-vdW-DF2 missed our pass mark (0.2 eV and 25%, with differences under 50% off and 85% right in sign). Trends between faces are barely tested. No measured case had a halogen, a precursor or a large ligand, or was on Mo or a compound.", "A random 75 early fragments were searched again, about three times as hard and from another seed. In rev-vdW-DF2 that found a state over 0.1 eV lower (3% of a mean formation energy) in 6 of them, by at most 0.8 eV. The larger ones among them had had about 50 to 65 starts on PET-MAD, where later ones have 112."], "first_starts_that_became_something_else_on_PET-MAD": {"CH2NH* + H*": 1}, "formation_energy_eV": {"reaction": "CH4(g) + NH3(g) → CH3NH* + 1.5 H2(g)", "rev-vdW-DF2": 0.61, "r²SCAN+rVV10": 0.55, "optB88-vdW": 0.61, "RPBE": 1.55, "range": "1.00 eV, 120% of their mean size (0.06 eV without RPBE)", "signs": "agree"}, "in_rev-vdW-DF2": {"bonded": "N to 2 Pt", "bonds_to_the_slab_Å": {"N5–Pt(s)": [2.08, 2.08]}, "own_bonds_Å": {"C1–H2": 1.1, "C1–H3": 1.1, "C1–H4": 1.1, "C1–N5": 1.47, "N5–H6": 1.03}, "bader_charge_e": -0.06, "bader_charges_e": {"C1": 0.31, "H2": 0.04, "H3": 0.04, "H4": 0.04, "N5": -0.87, "H6": 0.38}, "work_function_eV": {"clean": 5.95, "with_it": 5.26}, "d_band_centre_of_the_bonded_atoms_when_clean_eV": -2.18, "largest_move_of_a_slab_atom_Å": 0.15, "wavenumbers_cm-1": "123 145 194 285 379 451 840 995 1037 1074 1304 1378 1408 1415 2906 2982 2998 3314", "structure_Å": "C1 0.00 0.00 2.76; H2 0.76 -0.50 3.38; H3 0.41 0.94 2.37; H4 -0.89 0.22 3.38; N5 -0.38 -0.88 1.65; H6 -0.76 -1.76 2.03; Pt(s) 0.97 -1.31 0.12; Pt(s) -1.62 -0.19 0.12"}, "run_times": ["a search for a fragment's poses with the learned potential PET-MAD (82 atoms): 216 s on 16 vCPUs (AMD EPYC).", "relaxations with a learned potential, and not DFT (82 atoms): 12 s on one shared H100.", "rev-vdW-DF2 relaxation of a slab, 3 runs (76 to 82 atoms): 85 to 364 s each on 16 vCPUs (AMD EPYC, Intel Xeon).", "rev-vdW-DF2 single point on a slab, with a search for lower electronic states, 3 runs (76 to 82 atoms): 46 to 482 s each on 16 vCPUs (AMD EPYC, Intel Xeon).", "r²SCAN+rVV10 single point on a slab, with a search for lower electronic states, 2 runs (76 to 82 atoms): 208 to 244 s each on 16 vCPUs (AMD EPYC).", "optB88-vdW single point on a slab, with a search for lower electronic states, 2 runs (76 to 82 atoms): 71 to 180 s each on 16 vCPUs (AMD EPYC, Intel Xeon).", "RPBE single point on a slab, with a search for lower electronic states, 2 runs (76 to 82 atoms): 78 to 79 s each on 16 vCPUs (AMD EPYC, Intel Xeon).", "rev-vdW-DF2 force constants of an adsorbate by finite differences in the DFT code (82 atoms): 2,474 s on 16 vCPUs (Intel Xeon)."]}